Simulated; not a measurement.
{"formula": "DyZn12", "space_group": "I4/mmm", "property": "Bader charges", "method": {"name": "r²SCAN, with Bader's analysis of the density", "program": "our DFT code", "known_error": "In our tests on ten compounds of lanthanides with 4f in the core, our DFT code's charge on the lanthanide was 0.03 to 0.08 e higher than VASP's, and no other element's differed by more."}, "notes": ["Sites are numbered by element in the order of the structure's list, and are given only where an element's atoms differ by 0.05 e or more.", "A Bader charge is not an oxidation state: in a salt it's usually smaller, and in an alloy it also counts how the atoms share the space.", "Our own script averages the atoms' charges, and gives any maximum of the density on a bond between two like atoms of a non-metal or metalloid to those atoms.", "Electrons between the atoms, as in an electride, count as an atom's unless the density has a maximum there.", "The remaining notes are on the crystal's structure and ground state.", "Dy is calculated as trivalent, with its 4f electrons held in the core, so their moment and levels are left out. Its PAW file is pslibrary's, regenerated with an added f projector that was set by agreement with VASP."], "structure": {"cell": {"a": 8.745, "c": 5.115}, "sites": [["Dy", "2a", 0, 0, 0], ["Zn", "8f", 0.25, 0.25, 0.25], ["Zn", "8i", 0.3544, 0, 0], ["Zn", "8j", 0.2823, 0.5, 0]], "relaxed_in": "r²SCAN", "starting_structure": "a calculated one from the Materials Project"}, "values": {"mean_charges_e": {"Dy": 1.5, "Zn": -0.13}, "charges_of_unlike_sites_e": {"Zn1": -0.14, "Zn2": -0.06, "Zn3": -0.17}, "mean_basin_volumes_Å3": {"Dy": 17.3, "Zn": 14.9}}, "ground_state": {"method": "r²SCAN", "program": "our DFT code", "energy_above_hull_meV_per_atom": 0, "magnetic_order_without_4f_moments": "none"}, "run_times": {"this_property": ["Our DFT code, r²SCAN single point with Bader charges (13 atoms, 500 k-points): 41 s on 4 vCPUs (AMD EPYC)."]}}